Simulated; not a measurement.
{"formula": "Tl3ErI6", "space_group": "C2", "property": "relaxed structure and formation energy", "method": {"name": "r²SCAN+rVV10", "program": "Our DFT code, and our DFT code for spin–orbit coupling"}, "notes": ["A learned potential took the relaxation's first steps, and DFT finished it. No distortion of lower symmetry was looked for, except any that an order of spins or orbitals brings, so the crystal may be unstable against one.", "The values with spin–orbit coupling rest on a further run, with no atom moved. All the others leave it out. In our tests on six compounds, our DFT code and VASP differed by 0.01 eV per atom on average in the coupling's effect on the formation energy.", "The hull is built from a list of measured and predicted phases of these elements, in the same method. Most of those were relaxed by a learned potential and then loosely by DFT, which in a few left the potential's cell as it was.", "A label such as Tl1 counts that element's sites, in the structure's order.", "Our list of phases has no other structure of this formula, so none was compared.", "Er is calculated as trivalent, with its 4f electrons held in the core, so their moment and levels are left out. Its PAW file is pslibrary's, regenerated with an added f projector that was set by agreement with VASP.", "The gap in r²SCAN+rVV10 is usually too narrow, but the 4f levels that are left out, above all Pr's and Tb's, can really lie inside a wide gap, and make the real one narrower still.", "With spin–orbit coupling a gap in r²SCAN+rVV10 is usually too narrow, so it needn't be nearer the real one than the gap without."], "values": {"formation_energy_eV_per_atom": -1.042, "energy_above_hull_meV_per_atom": 32, "band_gap_eV": 2.85, "gap_is_direct": false, "least_direct_gap_eV": 3.07, "density_g_per_cm3": 5.83, "volume_Å3_per_atom": 43.89, "magnetic_order_without_4f_moments": "none", "formation_energy_with_spin_orbit_eV_per_atom": -0.986, "band_gap_with_spin_orbit_eV": 2.46, "least_direct_gap_with_spin_orbit_eV": 2.67, "dimensions_of_bonding": 3, "is_polar": true, "nearest_neighbours_Å": {"Er–I": 3.0, "Tl–I": 3.38}, "neighbours": {"Tl1 and Tl2": "6 I at 3.42 to 3.51 Å [TlI₆ octahedron, angles 76 to 99°]", "Tl3": "6 I (2 at 3.38, 2 at 3.39 and 2 at 3.50 Å) [TlI₆ octahedron, angles 79 to 100°]", "Er": "6 I (2 at 3.00, 2 at 3.01 and 2 at 3.02 Å) [ErI₆ octahedron]", "I1, I2 and I3": "1 Er at 3.00 to 3.02 Å and 3 Tl at 3.38 to 3.51 Å"}, "lowest_mixture_of_other_formulas": [{"formula": "TlI", "space_group": "Cmcm", "share_of_atoms": 0.6, "formation_energy_eV_per_atom": -0.724, "structure_is_from": "the Materials Project"}, {"formula": "ErI3", "space_group": "R-3", "share_of_atoms": 0.4, "formation_energy_eV_per_atom": -1.598, "structure_is_by_analogy": true}], "energy_above_that_mixture_meV_per_atom": 32}, "structure": {"cell": {"a": 8.289, "b": 14.597, "c": 7.877, "beta": 112.94}, "sites": [["Tl", "2a", 0, 0, 0], ["Tl", "2a", 0, 0.3413, 0], ["Tl", "2b", 0, 0.4945, 0.5], ["Er", "2a", 0, 0.6723, 0], ["I", "4c", 0.2122, 0.6737, 0.7644], ["I", "4c", 0.2422, 0.5291, 0.2448], ["I", "4c", 0.2343, 0.8146, 0.2506]], "relaxed_in": "r²SCAN+rVV10", "before_relaxation": {"source": "a calculated one, made by putting other elements into a structure from the Materials Project or the Crystallography Open Database and relaxing it with the learned potential PET-OMat", "space_group": "C2", "cell": {"a": 8.586, "b": 14.74, "c": 8.397, "beta": 110.93}, "sites": [["Tl", "2a", 0, 0, 0], ["Tl", "2a", 0, 0.3361, 0], ["Tl", "2b", 0, 0.5003, 0.5], ["Er", "2a", 0, 0.672, 0], ["I", "4c", 0.2072, 0.6697, 0.7738], ["I", "4c", 0.2229, 0.5265, 0.2254], ["I", "4c", 0.225, 0.8155, 0.2262]]}}, "notes_on_the_results": {"notes": ["Through their 6 I, Tl1 and Tl2 each share edges with 5 Tl and 3 Er, and corners with 2 Tl (Tl–I–Tl 164 to 167°). Through its 6 I, Tl3 shares edges with 4 Tl and 2 Er, and corners with 4 Tl (Tl–I–Tl 164 to 167°) and 2 Er. Through its 6 I, Er shares edges with 8 Tl, and corners with 2 Tl.", "The formation energy is relative to hcp Tl, hcp Er (with weak ferromagnetic 5d moments in r²SCAN+rVV10; another order or stacking of that metal may lie slightly lower) and solid I₂.", "Formation energies here have false steps from one lanthanide to the next. The energy above the hull mostly cancels these steps. These calculations overstate the lanthanides' contraction. In our r²SCAN tests against measured cells, insulators' volumes were typically 2% too large with Pr or Nd and 1 to 2% too small with Dy to Tm, against 0.5% too large with Y, La or Lu.", "No moments survive from a start with parallel spins.", "The band gap is indirect, from the zone-boundary point k = (0, 1, 0) to Γ. The least direct gap lies at the zone-boundary point k = (0, 1, 0). Here k is in the reciprocal axes of the conventional cell.", "The earlier builds can't add it with PAW files that hold 4f electrons in the core. The two runs' gaps are 2.46 eV with the coupling and 2.84 eV without it, and the gap that is given adds that change to the ground state's own."], "on_the_method": {"known_error": "On compounds with a large volume per atom in our tests, it missed measured formation enthalpies by 0.06 eV per atom and volumes by 1.7% on average. Its competing phases and elements may have used any of our builds. Put on one zero, their energies agreed within 0.13 meV per atom in nine of ten, but about one magnetic run in fifty ended in another state."}}, "run_times": {"relaxation_and_ground_state": ["The learned potential PET-OMat, first guess at the structure, which DFT may not use (10 atoms): 16 s on 4 vCPUs (AMD EPYC).", "Our DFT code, r²SCAN+rVV10 single point (10 atoms, 3×3×3 k-mesh, spin-polarised): 27 s on 4 vCPUs (Intel Xeon).", "Our DFT code, r²SCAN+rVV10 relaxation, 3 runs (10 atoms): from 17 s (3×3×3 k-mesh, 2 steps) to 25 s (108 k-points, 2 steps) on 16 vCPUs (Intel Xeon), summing to 66 s.", "Our DFT code, r²SCAN+rVV10 single point with band energies (10 atoms, 3×3×3 k-mesh, bands at 67 k-points): 19 s on 16 vCPUs (Intel Xeon).", "Our DFT code, r²SCAN+rVV10 single point with band energies (10 atoms, 3×3×3 k-mesh, bands at 10 k-points): 27 s on 4 vCPUs (Intel Xeon).", "Our DFT code, r²SCAN+rVV10 single point with band energies (10 atoms, 20 k-points, bands at 10 k-points): 37 s on 4 vCPUs (Intel Xeon).", "Our DFT code, r²SCAN+rVV10+SOC single point with band energies (10 atoms, 20 k-points, bands at 10 k-points, with a search for the band edges over many further k-points): 3.3 min on 4 vCPUs (Intel Xeon).", "Together these used 43 vCPU-minutes."]}}